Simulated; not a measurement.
{"formula": "Rb2NpZrO6", "space_group": "Fm-3m", "property": "Mössbauer parameters", "of": {"nucleus": "237Np"}, "method": {"name": "r²SCAN", "program": "dft", "known_error": "In our tests its isomer shifts missed 6 measured ones by 6 mm/s on average, of a range of 92."}, "notes": ["The parameters are for atoms at rest. They are calculated with harder PAW data than usual. Velocities are for the γ ray of 59.54 keV. They are calculated without the U, on the structure and in the magnetic order that r²SCAN+U gave.", "The isomer shift is against NpAl₂, from the density at the nucleus by a straight line that is fitted to the measured shifts of 6 sites. So few sites, of which only one is in a metal, make the known error itself unsure. The one of Np(VI) was missed by 16 mm/s when it was left out of the fit.", "The line was fitted to shifts from −57 to +35 mm/s, so one outside that range may be further off.", "The remaining notes are on the crystal's structure and ground state.", "The ground state's moments on neptunium are the spins alone, without the orbital moments that spin–orbit coupling brings. The real moments on neptunium, and their order, may be quite different, or they may vanish.", "With spin–orbit coupling a gap in r²SCAN+U is usually too narrow, so it needn't be nearer the real one than the gap without.", "r²SCAN+U can choose the wrong magnetic order, or give one to a crystal that really has none."], "caution": "The crystal's structure or ground state is in some doubt; see the notes after the results.", "values": {"sites": {"Np": {"isomer_shift_mm_per_s": -60, "quadrupole_coupling_mm_per_s": 0}}}, "structure": {"cell": {"a": 8.416}, "sites": [["Rb", "8c", 0.25, 0.25, 0.25], ["Np", "4a", 0, 0, 0], ["Zr", "4b", 0.5, 0.5, 0.5], ["O", "24e", 0.2478, 0, 0]], "relaxed_in": "r²SCAN+U (U = 1 eV on Np)", "starting_structure": "a calculated one from the Alexandria database"}, "ground_state": {"method": "r²SCAN+U", "program": "dft", "energy_above_hull_meV_per_atom": 45, "magnetic_order": "antiferromagnetic"}, "notes_on_the_results": {"notes": ["No hyperfine field is given, since at Np it usually comes mostly from the 5f electrons' orbital moment, which needs spin–orbit coupling.", "The remaining notes are on the crystal's structure and ground state.", "The electrons with a U may settle in several states, and this is the lowest that a search found in this cell."]}, "run_times": {"this_property": ["r²SCAN single point (20 atoms, 32 k-points, spin-polarised): 24 s on 4 vCPUs (Intel Xeon).", "r²SCAN single point (20 atoms, 196 k-points, spin-polarised): 20 s on 16 vCPUs (Intel Xeon).", "r²SCAN single point with electric field gradients (20 atoms, 196 k-points, spin-polarised, 800 eV cutoff): 68 s on 16 vCPUs (Intel Xeon).", "Together these used 25 vCPU-minutes."]}}